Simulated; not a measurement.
{"formula": "C7H6ClFN2S", "space_group": "P-1", "property": "electric field gradients and quadrupole couplings", "method": {"name": "r²SCAN+rVV10", "program": "dft", "known_error": "In our tests on 74 crystals, 83 quadrupole couplings of various elements lay typically 10% from the measured ones, and within 25% four times in five, though small ones can be far off."}, "notes": ["The gradients are for atoms at rest. Vzz is the tensor's principal value of largest size. A coupling is the size of eQVzz/h, for the isotope's tabulated quadrupole moment Q (Stone, IAEA, INDC(NDS)-0833, 2021). A site's number counts its element's sites in the structure's order.", "Our tests had no ²H, and no ¹⁴N in a molecule. Where water or a CH₃, NH₃ or NH₄ group turns, a measured coupling is an average, and can be far smaller.", "The remaining notes are on the crystal's structure and ground state.", "In a crystal of molecules, the gap in r²SCAN+rVV10 was typically 35 to 45% narrower than by G₀W₀ in our tests."], "caution": "Some of these results are doubtful; see the notes after them.", "structure": {"cell": {"a": 5.339, "b": 8.38, "c": 9.471, "alpha": 104.18, "beta": 95.66, "gamma": 93.76}, "sites": [["C", "2i", 0.074, 0.446, 0.2493], ["C", "2i", 0.0883, 0.7877, 0.0131], ["C", "2i", 0.134, 0.3141, 0.0023], ["C", "2i", 0.1454, 0.6587, 0.7636], ["C", "2i", 0.2142, 0.4323, 0.1317], ["C", "2i", 0.229, 0.7741, 0.8959], ["C", "2i", 0.3731, 0.7691, 0.5905], ["H", "2i", 0.1367, 0.5373, 0.3513], ["H", "2i", 0.1212, 0.9217, 0.6865], ["H", "2i", 0.3285, 1.0094, 0.5896], ["H", "2i", 0.348, 0.5287, 0.6005], ["H", "2i", 0.3855, 0.5127, 0.1401], ["H", "2i", 0.4039, 0.8519, 0.9078], ["N", "2i", 0.2694, 0.9109, 0.6273], ["N", "2i", 0.2913, 0.6433, 0.6451], ["S", "2i", 0.3967, 0.2553, 0.5232], ["Cl", "2i", 0.1965, 0.9245, 0.1794], ["F", "2i", 0.2703, 0.2985, 0.8887]], "relaxed_in": "r²SCAN+rVV10", "starting_structure": "a measured one from the Crystallography Open Database"}, "values": {"sites": {"C1": {"Vzz_1e21_V_per_m2": 2.79, "asymmetry": 0.12}, "C2": {"Vzz_1e21_V_per_m2": 2.99, "asymmetry": 0.94}, "C3": {"Vzz_1e21_V_per_m2": 4.0, "asymmetry": 0.89}, "C4": {"Vzz_1e21_V_per_m2": -2.53, "asymmetry": 0.16}, "C5": {"Vzz_1e21_V_per_m2": 2.39, "asymmetry": 0.28}, "C6": {"Vzz_1e21_V_per_m2": 2.1, "asymmetry": 0.2}, "C7": {"Vzz_1e21_V_per_m2": 2.8, "asymmetry": 0.48}, "H1": {"Vzz_1e21_V_per_m2": 2.88, "asymmetry": 0.06, "isotope": "2H", "quadrupole_coupling_size_MHz": 0.199, "highest_NQR_line_MHz": 0.152}, "H2": {"Vzz_1e21_V_per_m2": 3.6, "asymmetry": 0.17, "isotope": "2H", "quadrupole_coupling_size_MHz": 0.249, "highest_NQR_line_MHz": 0.197}, "H3": {"Vzz_1e21_V_per_m2": 3.12, "asymmetry": 0.19, "isotope": "2H", "quadrupole_coupling_size_MHz": 0.215, "highest_NQR_line_MHz": 0.172}, "H4": {"Vzz_1e21_V_per_m2": 2.9, "asymmetry": 0.23, "isotope": "2H", "quadrupole_coupling_size_MHz": 0.2, "highest_NQR_line_MHz": 0.162}, "H5": {"Vzz_1e21_V_per_m2": 2.83, "asymmetry": 0.06, "isotope": "2H", "quadrupole_coupling_size_MHz": 0.196, "highest_NQR_line_MHz": 0.15}, "H6": {"Vzz_1e21_V_per_m2": 2.85, "asymmetry": 0.08, "isotope": "2H", "quadrupole_coupling_size_MHz": 0.197, "highest_NQR_line_MHz": 0.151}, "N1": {"Vzz_1e21_V_per_m2": -7.21, "asymmetry": 0.37, "isotope": "14N", "quadrupole_coupling_size_MHz": 3.56, "highest_NQR_line_MHz": 3.0}, "N2": {"Vzz_1e21_V_per_m2": -8.67, "asymmetry": 0.41, "isotope": "14N", "quadrupole_coupling_size_MHz": 4.28, "highest_NQR_line_MHz": 3.65}, "S": {"Vzz_1e21_V_per_m2": 21.5, "asymmetry": 0.42, "isotope": "33S", "quadrupole_coupling_size_MHz": 36.1, "highest_NQR_line_MHz": 18.6}, "Cl": {"Vzz_1e21_V_per_m2": 36.2, "asymmetry": 0.1, "Vzz_axis": "towards a neighbouring C", "isotope": "35Cl", "quadrupole_coupling_size_MHz": 71.6, "highest_NQR_line_MHz": 35.8}, "F": {"Vzz_1e21_V_per_m2": 27.8, "asymmetry": 0.16}}}, "ground_state": {"method": "r²SCAN+rVV10", "program": "dft", "energy_above_hull_meV_per_atom": 280, "magnetic_order": "none"}, "notes_on_the_results": {"notes": ["By Löwdin's projections, Cl's p orbital along the axis of Vzz holds 1.25 electrons, and the two across it 1.93 each on average. These counts move charge from anions to cations, so they compare only between sites with like neighbours, and to about 0.03 electron. In our tests such counts followed large changes of a gradient, but not always those of about 10%.", "Where the asymmetry is near 1, Vzz's sign and axis say little."]}, "run_times": {"this_property": ["r²SCAN+rVV10 single point with electric field gradients (36 atoms, 108 k-points): 16 s on 16 vCPUs (AMD EPYC).", "r²SCAN+rVV10 single point (36 atoms, 108 k-points): 22 s on 16 vCPUs (AMD EPYC).", "Together these used 10 vCPU-minutes."]}}